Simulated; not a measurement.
{"fragment": "SiCl3I", "formula": "SiCl3I", "face": "hexagonal MoSi₂(10-11)", "about": "Part of a network of reactions for the thermal atomic layer deposition of MoSi2 on itself. The slab was cut from the crystal at rev-vdW-DF2's lattice (a = 4.612, c = 6.600 Å), and is 6.8 Å thick, with its lowest 45% of atoms held and Si outermost. In rev-vdW-DF2 it had the lowest surface energy, by only 0.7%, of 24 endings of 6 low-index faces that aren't polar, each in its smallest cell, at chemical potentials midway between those of the film's equilibria with its two neighbouring solids. In rev-vdW-DF2's tests of this slab with Cl, CO and an adatom, a finer k-mesh than the energies' moved an energy of adsorption by up to 0.02 eV (1.5%), a wider cell (where the site was the same) by 0.02 eV (1.3%), and more held layers by 0.03 eV (2.0%), where the percentages are of those energies' mean size. The solid MoSi2 of a cycle's reactions is the usual form, against which this one's static energy is +0.028 eV an atom in rev-vdW-DF2. The film is taken to be this form of the crystal, though it may grow in another, or be amorphous.", "method": "Plane-wave PAW DFT. rev-vdW-DF2 made the structures and vibrations, from starts that learned potentials proposed, and r²SCAN+rVV10, optB88-vdW and RPBE are single points on those structures. optB88-vdW is close kin to rev-vdW-DF2, so their agreement shows little, and RPBE has no dispersion, so it binds large fragments too weakly. A star marks what is adsorbed. Each fragment is alone in its cell on a clean face, where a film that grows is crowded and rough. Energies are electronic, with no zero-point energy unless they say so. The slab is Mo18Si42, with its lowest 27 atoms held, in a cell of 1.07 nm² by 25 Å, with a dipole correction. Its k-mesh is 2×2 shifted for structures and 3×3 for energies, which are extrapolated from a Gaussian smearing of 0.2 eV. Each energy had a search for lower electronic states. rev-vdW-DF2's also tested for a magnet, and the other methods have spin only where it found one. Free molecules and solids were relaxed in rev-vdW-DF2 too, in cells and meshes of their own, and each method has one cutoff for them and the slab. Atoms count as bonded within 1.22 times the sum of their covalent radii plus 0.1 Å, and hollows of different stacking aren't told apart. Wavenumbers are with the slab held still, so by the reduced mass the stretch of a bond to one of its atoms is too low, by up to about half where that atom is much the lighter.", "search": "The learned potential PET-MAD relaxed 112 starts, which were made by bringing the free molecule down onto the face, so a form that lies behind a barrier isn't among them. It then tried 96 changes to the lowest. Another learned potential relaxed 144 more starts. DFT relaxed 5 of the proposed structures.", "known_errors": ["Against 9 binding energies of H, O and small molecules on Ru, Rh and Ir, derived from measurements, the mean absolute error was 0.33 eV (29% of the mean size) in rev-vdW-DF2, 0.49 (43%) in r²SCAN+rVV10, 0.33 (29%) in optB88-vdW and 0.29 (25%) in RPBE. In rev-vdW-DF2, all of them were too strong. RPBE's error is mostly that of NH₃ and two alkanes, which it binds too weakly or not at all. In rev-vdW-DF2, 7 differences between them of over 0.2 eV (0.61 on average) were 25% off, and 100% had the right sign. So rev-vdW-DF2 missed our pass mark (0.2 eV and 25%, with differences under 50% off and 85% right in sign). Trends between faces are barely tested. No measured case had a halogen, a precursor or a large ligand, or was on Mo or a compound.", "A random 75 early fragments were searched again, about three times as hard and from another seed. In rev-vdW-DF2 that found a state over 0.1 eV lower (3% of a mean formation energy) in 6 of them, by at most 0.8 eV. The larger ones among them had had about 50 to 65 starts on PET-MAD, where later ones have 112."], "adsorption_energy_eV": {"reaction": "SiCl3I(g) → SiCl3I*", "rev-vdW-DF2": -0.54, "r²SCAN+rVV10": -0.55, "optB88-vdW": -0.66, "RPBE": 0.26, "range": "0.92 eV, 183% of their mean size (0.12 eV without RPBE)", "signs": "differ, but only by RPBE's"}, "formation_energy_eV": {"reaction": "3 HCl(g) + SiH4(g) + HI(g) → SiCl3I* + 4 H2(g)", "rev-vdW-DF2": -3.54, "r²SCAN+rVV10": -3.69, "optB88-vdW": -3.75, "RPBE": -2.36, "range": "1.39 eV, 42% of their mean size (0.21 eV without RPBE)", "signs": "agree"}, "desorption": {"about": "Whole, by detailed balance with an ideal gas, assuming that every collision sticks with no barrier, on 15 sites a nm². It may react sooner. The adsorbate's atoms vibrate harmonically on a rigid slab, with imaginary modes and those under 50 cm⁻¹ raised to that, which understates the entropy of what is loosely bound.", "°C": [200, 300, 400], "rev-vdW-DF2_zero_point_change_on_adsorbing_eV": 0.02, "free_energy_of_adsorption_at_10_Pa_eV": {"rev-vdW-DF2": [0.74, 1.0, 1.25], "r²SCAN+rVV10": [0.73, 0.99, 1.24], "optB88-vdW": [0.63, 0.88, 1.13]}, "log10_rate_constant_per_s": {"rev-vdW-DF2": [11.6, 12.4, 12.9], "r²SCAN+rVV10": [11.5, 12.3, 12.9], "optB88-vdW": [10.4, 11.4, 12.1], "range": [1.2, 1.0, 0.8]}, "unbound_at_this_structure_or_too_weakly_bound_for_a_rate_in": ["RPBE"]}, "in_rev-vdW-DF2": {"bonded": "no bond to the slab", "bonds_to_the_slab_Å": "none, and the nearest contact is 3.56 Å", "own_bonds_Å": {"Cl1–Si2": 2.04, "Si2–Cl3": 2.04, "Si2–Cl4": 2.04, "Si2–I5": 2.44}, "bader_charge_e": -0.01, "bader_charges_e": {"Cl1": -0.72, "Si2": 2.59, "Cl3": -0.71, "Cl4": -0.73, "I5": -0.43}, "work_function_eV": {"clean": 5.07, "with_it": 4.89}, "largest_move_of_a_slab_atom_Å": 0.01, "wavenumbers_cm-1": "11 14 19 27 29 33 110 111 155 181 183 310 483 570 581", "poses_and_their_eV_above_it_on_the_structures_mesh": [["no bond to the slab", 0.0], ["no bond to the slab", 0.04]], "structure_Å": "Cl1 0.00 0.00 3.29; Si2 1.50 -1.34 3.66; Cl3 1.64 -1.66 5.67; Cl4 1.06 -3.11 2.73; I5 3.61 -0.47 2.80"}, "run_times": ["a search for a fragment's poses with the learned potential PET-MAD (65 atoms): 383 s on 16 vCPUs (AMD EPYC).", "relaxations with a learned potential, and not DFT (65 atoms): 16 s on one shared H100.", "rev-vdW-DF2 relaxation of a slab, 6 runs (60 to 65 atoms): 35 to 194 s each on 16 vCPUs (AMD EPYC, Intel Xeon).", "rev-vdW-DF2 single point on a slab, with a search for lower electronic states, 3 runs (60 to 65 atoms): 21 to 159 s each on 16 vCPUs (AMD EPYC, Intel Xeon).", "r²SCAN+rVV10 single point on a slab, with a search for lower electronic states, 2 runs (60 to 65 atoms): 94 to 112 s each on 16 vCPUs (AMD EPYC, Intel Xeon).", "optB88-vdW single point on a slab, with a search for lower electronic states, 2 runs (60 to 65 atoms): 38 to 79 s each on 16 vCPUs (Intel Xeon).", "RPBE single point on a slab, with a search for lower electronic states, 2 runs (60 to 65 atoms): 33 to 42 s each on 16 vCPUs (Intel Xeon).", "rev-vdW-DF2 force constants of an adsorbate by finite differences in the DFT code (65 atoms): 405 s on 16 vCPUs (AMD EPYC)."]}